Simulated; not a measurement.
{"material": "amorphous Zr₅₁Hf₂₉Lu₁₂Ti₈ oxide", "nominal_atomic_percent": {"Hf": 9.86, "Lu": 4.08, "O": 65.99, "Ti": 2.72, "Zr": 17.35}, "how_its_cells_were_made": "The learned potential PET-MAD-S 1.6 cooled 6 melts of about 101 atoms (starting temperature 4000 to 4500 K) at 88 to 260 K/ps, with its pressure corrected to DFT's, to 45% of their starting temperature, and then to 300 K in a few ps. VASP, in r²SCAN+rVV10 without spin, then relaxed each glass's atoms and volume at 0 K. Springs kept the hot anions from pairing. So fast a quench leaves more disorder than a real glass has, and the composition may really crystallise or unmix.", "cell": "Number 5 of 6. One cell's values scatter about the glass's.", "atoms_in_the_cell": {"Hf": 10, "Lu": 4, "O": 66, "Ti": 3, "Zr": 17}, "structure": {"method": "A learned potential's quench, last relaxed in r²SCAN+rVV10 by our DFT code.", "cubic_cell_side_angstrom": 10.888, "positions_angstrom": {"Hf": [[1.06, 5.26, 10.23], [6.07, 4.3, 5.89], [5.11, 2.16, 3.64], [2.29, 1.85, 9.21], [8.87, 5.65, 8.89], [5.19, 4.27, 9.03], [6.78, 10.07, 5.32], [5.25, 10.21, 8.41], [0.61, 5.41, 4.52], [2.09, 2.98, 1.71]], "Lu": [[9.82, 2.51, 10.41], [6.62, 6.86, 3.41], [5.02, 1.35, 0.48], [1.69, 10.59, 6.79]], "O": [[6.09, 0.71, 9.55], [0.16, 7.11, 5.71], [10.74, 9.83, 5.82], [4.28, 0.37, 2.43], [0.33, 3.74, 0.9], [1.71, 3.71, 3.69], [6.93, 9.06, 9.28], [3.49, 3.44, 8.72], [1.42, 9.13, 0.51], [5.98, 0.42, 6.87], [8.65, 1.02, 9.24], [7.24, 6.09, 9.94], [10.06, 4.45, 3.38], [0.51, 9.5, 3.04], [5.59, 8.78, 3.72], [6.0, 5.61, 7.5], [6.61, 3.8, 3.75], [1.42, 8.95, 8.18], [2.26, 6.66, 3.83], [10.52, 6.98, 3.2], [5.79, 8.8, 6.62], [6.76, 10.51, 1.25], [2.07, 6.81, 9.45], [4.74, 6.02, 10.06], [6.51, 2.12, 1.93], [9.01, 3.67, 8.56], [3.59, 1.23, 4.69], [1.09, 1.06, 4.9], [5.3, 6.41, 5.05], [1.67, 2.0, 7.18], [1.41, 1.06, 2.13], [8.59, 7.11, 7.61], [4.16, 10.09, 10.89], [2.85, 9.62, 5.38], [4.53, 8.31, 9.03], [3.39, 7.6, 0.96], [7.65, 5.57, 5.18], [3.0, 7.04, 6.54], [8.3, 0.07, 6.29], [9.96, 4.47, 5.78], [8.89, 10.3, 3.78], [9.98, 5.87, 10.48], [7.96, 5.82, 2.17], [8.57, 3.79, 0.77], [0.79, 3.34, 9.31], [4.04, 3.05, 2.28], [6.45, 0.68, 4.07], [0.63, 0.86, 10.18], [3.22, 0.02, 8.5], [9.02, 2.11, 3.84], [9.89, 1.88, 6.85], [5.72, 3.49, 10.76], [9.25, 0.97, 1.02], [3.01, 1.96, 0.13], [4.4, 3.46, 5.23], [9.54, 9.44, 0.15], [0.09, 5.55, 8.23], [6.11, 3.09, 7.7], [2.74, 4.65, 0.5], [0.85, 6.26, 1.16], [7.7, 3.01, 5.9], [7.94, 8.21, 4.95], [5.29, 5.62, 2.07], [1.55, 4.52, 6.18], [3.12, 8.97, 2.97], [6.09, 7.91, 0.89]], "Ti": [[6.07, 7.51, 10.05], [8.64, 3.95, 4.57], [4.01, 5.9, 0.82]], "Zr": [[9.92, 0.78, 5.18], [6.76, 4.15, 1.55], [9.83, 5.36, 1.6], [7.65, 1.67, 7.55], [1.3, 7.08, 7.44], [2.45, 10.83, 3.57], [0.04, 3.55, 7.36], [4.82, 9.34, 1.77], [6.98, 7.14, 6.54], [0.14, 10.64, 0.88], [10.01, 8.53, 4.5], [7.96, 0.81, 2.59], [2.44, 2.8, 5.37], [7.96, 10.42, 10.44], [2.73, 8.81, 9.85], [3.71, 7.78, 4.87], [1.48, 7.82, 2.22]]}}, "density": {"method": "The volume that VASP's r²SCAN+rVV10 gave after the learned potential's quench.", "known_error": "It was 4% from the measured density (root mean square) in 45 oxide glasses and dense films.", "g_per_cm3": 6.73}, "thermal_conductivity": {"method": "Calculated by the harmonic theory of Allen and Feldman, in r²SCAN+rVV10 without spin, by our plane-wave PAW DFT code. That relaxed the cell's atoms again at its volume, to 0.003 eV/Å, and found its force constants by perturbation theory, at 500 eV and Γ. They were interpolated to 4×4×4 wavevectors, with the long-ranged forces of the Born charges. A mode's diffusivity sums its couplings to the others by the heat flux, and we gave that sum's delta function a Gaussian's standard deviation of 1.1 meV, which is four spacings of the lower half of the modes. The modes have Bose–Einstein statistics, and the structure is frozen at every temperature. Anharmonicity, the long free paths of sound waves, any electrons' heat and a film's interfaces are left out.", "known_error": "It usually reads low, and it failed its check on films. For about 55 bulk oxide glasses at room temperature, it gave a median 0.8 of the measured value, and 0.65 to 1.1 for eight in ten. About a quarter of those were measured as diffusivities, which we multiplied by our own heat capacities. For 19 oxide and nitride films the median was 0.8 too, but that range was 0.5 to 1.6, and it predicted the changes between one laboratory's films no better than assuming none. In–Zn and In–Ga–Zn oxides read 0.45 to 0.75, and no oxide of Hf or Zr could be checked. Other temperatures are nearly unchecked, and the cold values can be much lower still, as Si₃N₄'s was at 100 K.", "at_300_k_w_per_m_k": 0.882, "along_x_y_and_z_at_300_k_w_per_m_k": [0.887, 0.863, 0.898], "by_temperature_w_per_m_k": {"100 K": 0.424, "150 K": 0.598, "200 K": 0.726, "250 K": 0.817, "300 K": 0.882, "400 K": 0.963, "500 K": 1.01, "600 K": 1.03}}, "dielectric_response": {"method": "Perturbation theory in r²SCAN+rVV10 by our DFT code, on a shifted 2×2×2 mesh, with the ions' part from the harmonic modes at Γ. One soft mode can dominate that part in a cell.", "known_error": "These weren't themselves checked against measurements. In 356 oxide cells both constants were a median 2% above those of a method in VASP, whose static constant erred by about 25% against measured oxides. That one was 1.6 to 1.8 times too high for five of nine films with much La or Zr, and only 0.4 to 0.6 of the four highest measured constants, those of Nb₂O₅, SrTa₂O₆, LaLuO₃ and a bismuth borate.", "electronic_dielectric_constant": 4.42, "static_dielectric_constant": 20.2, "mean_born_charges_e": {"Hf": 5.01, "Lu": 3.79, "O": -2.52, "Ti": 4.72, "Zr": 5.11}}, "notes_on_the_results": {"remarks": ["1 of the 6 melts showed Bragg peaks at first, and ended amorphous only when cooled again, faster."]}, "run_times": ["r²SCAN+rVV10 relaxation, perturbation theory with a field and Allen–Feldman sums in our DFT code (100 atoms): 619 s on 16 vCPUs (AMD EPYC)."]}